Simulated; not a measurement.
{"formula": "Sr2ZrNbO6", "space_group": "Fm-3m", "property": "optical response and colour of a metal", "method": {"name": "r²SCAN", "program": "dft", "known_error": "In our tests on 21 metals, its reflectance near 633 nm missed the measured one by 4 percentage points in the median, but by 19 to 28 in copper, TiN and AuAl₂, and in an earlier test by 38 in VN."}, "notes": ["The spectrum is that of independent particles, without local fields or spin–orbit coupling. The free electrons' damping isn't calculated, but taken as 0.1 eV. The transitions between bands are smeared by 0.1 eV, and their lifetimes, which would smooth peaks and dips, are left out.", "A reflectance is a flat surface's at normal incidence, and the colour is that of its mirror reflection in daylight. They and ε are means over polarisations. The film is free-standing and has that mean ε, and the sunlight is AM1.5G. The sphere is far smaller than the wavelength, and a value for a range is a mean over photon energy. The dip is the lowest clear local minimum from 390 to 750 nm, and its place is only rough.", "Correlation, which makes the electrons of a narrow d band heavier, is left out, so the real plasma energies are probably lower.", "The lowest plasmon is taken as the first energy at which ε₁ rises through zero with an ε₂ under 2, or under 5 if that zero is sharp. The strongest peak of energy loss can lie far higher."], "structure": {"cell": {"a": 8.183}, "sites": [["Sr", "8c", 0.25, 0.25, 0.25], ["Zr", "4a", 0, 0, 0], ["Nb", "4b", 0.5, 0.5, 0.5], ["O", "24e", 0.2545, 0, 0]], "relaxed_in": "r²SCAN", "starting_structure": "a calculated one from the Alexandria database"}, "values": {"unscreened_plasma_energy_of_free_electrons_eV": 3.52, "lowest_plasmon_eV": 1.69, "interband_onset_eV": null, "width_of_clear_window_above_plasmon_eV": 3.17, "reflectance_percent": {"450 nm": 7, "550 nm": 6, "633 nm": 1, "650 nm": 0}, "permittivity_at_633_nm": {"ε1": 1.3, "ε2": 0.16}, "dip_in_reflectance": {"wavelength_nm": 660, "reflectance_percent": 0}, "interband_ε2": {"0.5 eV": 0.46, "0.75 eV": 0.12, "1 eV": 0.04, "1.25 eV": 0.02, "1.5 eV": 0.01, "2 eV": 0.0, "3 eV": 0.34, "5 eV": 1.7}, "colour_CIELAB": {"L*": 25, "a*": -10, "b*": -12, "C*": 16}, "sunlight_absorbed_by_an_opaque_piece_percent": 57, "daylight_through_a_10_nm_film_percent": 95, "absorption_of_a_small_sphere_in_water_um2_per_um3": {"400 to 700 nm": 2.9, "700 to 1350 nm": 37}, "mean_interband_ε2_from_800_to_2500_nm": 0.09}, "ground_state": {"method": "r²SCAN", "program": "dft", "energy_above_hull_meV_per_atom": 49, "magnetic_order": "none"}, "notes_on_the_results": {"notes": ["With the transitions between bands, the lowest plasmon lies at 1.69 eV, where the mean ε₁ rises through zero and ε₂, with the free electrons' part, is 0.26.", "Up to 8 eV, the mean ε₂ of the transitions between bands has local peaks of 0.67 at 2.4 eV, 4.6 at 5.6 eV and 7.3 at 6.9 eV. It is already over 1 at 0.3 eV, the lowest energy that is looked at, so no onset is given. But it falls under 1 higher up. Counting only energies below 5 eV, it stays there longest from 0.40 eV, and that stretch ends at 4.86 eV. It stays under 1 from the plasmon up to 4.86 eV, which is a clear window of 3.17 eV.", "Between 0.5 and 5 eV, a small sphere of it in water absorbs with its most prominent peak at 1.27 eV, where its cross-section for each volume is 221 μm² per μm³ and ε is −3.5 + 0.62i. The sphere's plasmon needs ε₁ near −3.5 and a small ε₂."]}, "run_times": {"this_property": ["r²SCAN single point with independent-particle optics (10 atoms, 432 k-points, 106 bands, k·p interpolation between the k-points): 34 s on 4 vCPUs (AMD EPYC)."]}}